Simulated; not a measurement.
{"formula": "NiRhB", "space_group": "F-43m", "property": "orbital make-up of the electronic states", "method": {"name": "r²SCAN, with Löwdin's projections of the states", "program": "our DFT code", "known_error": "In our tests on 61 crystals, our DFT code and VASP agreed within 0.05 eV on a centre and 1 point on a share nine times in ten, but another choice of orbitals often changes a share by 10 to 60% of itself, and typically moves a centre by 0.1 eV, or by 0.3 for an early metal's d and 0.7 for a metal's p."}, "notes": ["Our DFT code projects the states on free atoms' orbitals, made orthogonal by Löwdin's method, and our own script averages over energy, so counts and shares are approximate.", "A shell's centre is the mean energy of the middle 80% of its filled states, over all its element's atoms, and its marks are the means around their 10% and 90% points. Its count includes its share of the bonds, so a formally empty shell has one too.", "Energies are from the Fermi level, and states are counted down to −12 eV, or −17 for B 2p. A shell may have gaps between its marks, so its centre is a mean and needn't be a level. Weight in a distant band can pull a mark far out, and the centre too.", "Densities of states are of both spins, and are converged to about 5%, except beside narrow peaks and in dips. Those at the Fermi level are averaged over about 0.1 eV, so beside a steep edge they take in its tail.", "The rest of the states lies in shells that aren't named, such as most elements' outer s, or in no orbital, as between the atoms. Most metals' empty p shells aren't projected on, so their neighbours' counts and shares take in part of that weight."], "structure": {"cell": {"a": 5.032}, "sites": [["Ni", "4a", 0, 0, 0], ["Rh", "4b", 0.5, 0.5, 0.5], ["B", "4c", 0.25, 0.25, 0.25]], "relaxed_in": "r²SCAN", "starting_structure": "a calculated one from the Alexandria database"}, "values": {"filled_shells": {"Ni 3d": {"electrons_per_atom": 8.8, "centre_eV": -1.94, "lower_mark_eV": -4.4, "upper_mark_eV": -0.7}, "Rh 4d": {"electrons_per_atom": 8.2, "centre_eV": -3.39, "lower_mark_eV": -6.2, "upper_mark_eV": -0.9}, "B 2p": {"electrons_per_atom": 2.5, "centre_eV": -4.6, "lower_mark_eV": -6.3, "upper_mark_eV": -2.0}}, "states_at_the_fermi_level_per_eV_per_atom": 0.68, "mean_states_per_eV_per_atom_in_ranges_from_the_fermi_level": {"−1.5 to 0 eV": 1.32, "−0.3 to 0 eV": 0.59, "0 to 0.3 eV": 0.61, "0 to 1.5 eV": 0.32}, "shares_at_the_fermi_level_percent": {"Rh 4d": 43, "Ni 3d": 30, "B 2p": 7, "the rest": 20}, "states_at_the_fermi_level_per_eV_per_atom_of_its_element": {"Ni 3d": 0.61, "Rh 4d": 0.88, "B 2p": 0.14}}, "ground_state": {"method": "r²SCAN", "program": "our DFT code", "energy_above_hull_meV_per_atom": 39, "magnetic_order": "none"}, "notes_on_the_results": {"notes": ["Within 1.5 eV of the Fermi level the density of states, per eV and atom and averaged over about 0.1 eV, is highest (2.32) at −1.45 eV. It stays above half of that from −1.93 to −0.63 eV, which reaches beyond those 1.5 eV. Within 1.5 eV of the Fermi level it is lowest (0.16) at +1.15 eV."]}, "run_times": {"this_property": ["Our DFT code, r²SCAN single point with density of states (3 atoms, 12×12×12 k-mesh, 23×23×23 k-mesh for the density of states): 8 s on 4 vCPUs (AMD EPYC)."]}}